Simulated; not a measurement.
{"material": "amorphous Si₃N₄", "defect": "Nb in place of Si", "method": "These results are calculated by density functional theory, in the hybrid HSE06 unless a key names another functional. The film is modelled by 6 periodic cells, with no surface, which were chosen from 32 for a low energy, a wide gap and few dangling bonds. First learned NEP potentials quenched them from the melt at about 20 K/ps and a chosen density, with springs against gas molecules, and the learned PET-MAD-S 1.6 annealed those. r²SCAN then aged each by keeping whichever of over 100 local disturbances lowered it, and r²SCAN+rVV10 relaxed it to zero stress. Plain r²SCAN then relaxed its atoms once more. Each site is a random Si atom of a cell. The film only relaxes about the defect, and isn't melted or annealed with it, so an impurity that was there during growth may be bonded otherwise. Our plane-wave PAW DFT code relaxed each charge at fixed volume and spin, first in r²SCAN (500 eV) from distorted starts and from the neighbouring charges' structures, and then in HSE06 (450 eV) from the best of those, at Γ. Spin–orbit coupling and zero-point motion are left out. Charged cells have Kumagai and Oba's correction, and vertical levels that of Gake et al., both in our own code, with the film's dielectric constants from perturbation theory in r²SCAN, at Γ in one to three of its cells.", "known_error": "In our tests, mostly on vacancies, H and main-group guests in oxides and nitrides, a site's thermodynamic level in HSE06 moved by 0.05 eV in VASP at the same structures (root mean square), by 0.2 in a cell four times as large, and by 0.2 with 60% more starts, which moved a mean of six sites by 0.1. Most hardly moved, and a few by 1 eV or more. Those starts moved HSE06's vertical levels by 0.4 eV, and formation energies in both HSE06 and r²SCAN by 0.2, apart from two sites in Si₃N₄. Where we compared them, HSE06's gaps of such cells lay from about 1.5 eV under measured ones (SiO₂ and AlN) to about 1 over (Nb₂O₅), so whether a level near an edge is in a real film's gap isn't settled.", "check_against_measurements": "We found no measured level of an identified defect in an amorphous nitride. In HSE06, eleven vertical levels in amorphous oxides were 0.9 eV from measured absorption, photoemission and detrapping energies (root mean square), which misses our bar of 0.6, though an absorption also has the attraction that these leave out. The error in a change was 1.2 eV, against 2.1 for predicting none. HSE06's thermodynamic levels in two silicate glasses failed against redox potentials in melts: under 80% of pairs were in order, and changes were worse than predicting none. A melt compensates each charge and these cells don't, and the errors follow the defect's charge, by about 1 eV for each unit.", "definitions": "A level is the Fermi level at which two relaxed charges are equal in energy, whatever barrier lies between them. A vertical level keeps the atoms of its first charge, and has no attraction between electron and hole. Each method's edges are its own highest filled and lowest empty levels of the same cell with nothing added. They can be tail states, and they and the film's own traps can lie on the miscoordinated atoms that a fast quench leaves. U is the level at which a charge gains an electron less that at which it loses one. It is given only at sites where every carrier is on or beside the defect, and the spin on the Nb changes in both steps with no bond between anions made or broken, so its mean needn't be the difference of the mean levels. A carrier counts as spread if under about half of it lies in a sphere of 15 atoms' volume. So small a cell can't hold a shallow, hydrogen-like state. A state with no unpaired electron is spin-restricted. Each method has its own state of each charge, which is the lowest that it found, except that one with a spread carrier has to be 0.7 eV lower to count, and one with a carrier trapped elsewhere 0.5 eV. Charges that weren't tried can be lower, as the film itself can trap further carriers. A bond is any contact within 0.45 Å of the covalent radii's sum that no third atom bridges at over 80°. Formation energies have the Fermi level at the method's own valence edge, and exchange atoms with bcc Nb and Si. They leave out what the glass itself gained, where undoing the defect shows a gain. If the Nb held all the change, its formal valence would be the charge plus 4. An atom's spin or share is that in its Voronoi cell.", "charges_tried": ["+1", "0", "−1"], "site": "3 of 6", "place_angstrom": [7.52, 7.58, 3.44], "bonds_of_the_Si_that_was_there_in_r2scan": "N at 1.71, N at 1.72, N at 1.76, N at 1.84 Å", "the_host_cells_atoms_by_number_of_bonds_in_r2scan": {"N": {"2": 2, "3": 58, "4": 4}, "Si": {"4": 46, "5": 2}}, "structure_before_relaxing_made_from_the_r2scan_host": {"lattice_angstrom": [[10.363, -0.041, -0.136], [-0.044, 10.863, -0.003], [-0.137, -0.004, 10.615]], "positions_angstrom": {"N1": [3.04, 2.51, 8.43], "N2": [-0.09, 9.05, 1.24], "N3": [1.96, 9.87, 6.26], "N4": [-0.07, 11.38, 4.75], "N5": [0.28, 3.41, 8.57], "N6": [6.81, 1.57, 6.49], "N7": [0.49, 6.35, 8.91], "N8": [5.92, 7.85, 3.99], "N9": [4.31, 0.57, 6.84], "N10": [3.05, 3.86, 4.14], "N11": [4.93, 1.54, 4.39], "N12": [10.06, 4.34, 0.41], "N13": [9.51, 6.53, 1.94], "N14": [2.11, 1.58, 4.83], "N15": [7.26, 5.48, 0.38], "N16": [8.99, 7.84, 4.51], "N17": [4.69, 0.67, 9.92], "N18": [4.78, 9.0, 10.05], "N19": [0.64, 0.8, 7.42], "N20": [9.69, 5.72, 6.24], "N21": [2.15, 7.24, 5.91], "N22": [6.83, 2.34, 9.8], "N23": [4.6, 6.34, 0.4], "N24": [0.63, 3.12, 2.92], "N25": [9.13, 1.8, 0.97], "N26": [2.05, 4.66, 6.71], "N27": [8.69, 7.51, 9.84], "N28": [7.23, 5.23, 6.66], "N29": [8.1, 3.93, 2.38], "N30": [4.66, 8.51, 6.81], "N31": [4.69, 3.41, 6.43], "N32": [3.4, 6.92, 8.5], "N33": [0.88, 5.75, 4.14], "N34": [4.54, 5.79, 5.53], "N35": [4.69, 3.61, 0.44], "N36": [1.81, 2.39, 0.62], "N37": [10.05, 8.76, 7.19], "N38": [7.55, 8.2, 1.79], "N39": [2.55, 10.18, 0.77], "N40": [6.65, 3.65, 4.76], "N41": [8.69, -0.62, 2.88], "N42": [6.31, 1.79, 1.8], "N43": [3.6, 1.41, 2.37], "N44": [8.1, 1.71, 3.92], "N45": [7.56, 7.81, 6.54], "N46": [8.73, 0.95, 8.56], "N47": [0.87, 8.62, 3.64], "N48": [9.04, 2.95, 6.47], "N49": [3.75, 7.38, 2.89], "N50": [0.96, 0.48, 2.42], "N51": [7.62, 5.99, 4.08], "N52": [3.59, 9.48, 4.52], "N53": [2.67, 10.45, 8.66], "N54": [5.63, 10.14, 2.57], "N55": [8.56, 5.0, 8.76], "N56": [6.17, 7.05, 8.76], "N57": [2.23, 7.42, 0.35], "N58": [7.39, 10.55, 0.2], "N59": [5.56, 5.2, 2.7], "N60": [2.22, 4.71, 9.71], "N61": [8.18, 10.38, 5.86], "N62": [0.71, 9.08, 9.41], "N63": [2.53, 4.99, 1.76], "N64": [6.62, 9.94, 8.14], "Si65": [9.86, 1.98, 7.73], "Si66": [3.51, 10.14, 10.1], "Si67": [7.54, 6.21, 9.46], "Si68": [3.42, 2.16, 3.93], "Si69": [7.61, 0.29, 7.33], "Si70": [-0.07, 7.1, 3.56], "Si71": [3.61, 1.02, 8.36], "Si72": [1.25, 0.56, 5.87], "Si73": [4.93, 6.43, 3.76], "Si74": [6.28, 8.32, 7.52], "Si75": [5.98, 10.22, 9.72], "Si76": [1.0, 5.84, 5.91], "Si77": [5.22, 0.94, 2.8], "Si78": [3.81, 9.92, 6.21], "Si79": [2.05, 8.69, 4.9], "Si80": [8.7, 0.21, 4.36], "Si81": [7.75, 2.52, 5.39], "Si82": [1.98, 3.71, 8.28], "Si83": [2.07, 6.41, 9.5], "Si84": [8.74, 4.54, 7.14], "Si85": [10.15, 4.77, 9.37], "Si86": [2.92, 3.82, 0.46], "Si87": [9.01, 7.86, 0.9], "Si88": [2.27, 0.89, 1.43], "Si89": [0.0, 9.91, 2.71], "Si90": [6.99, 4.6, 3.44], "Si91": [5.61, 5.08, 0.93], "Si92": [0.8, 1.6, 3.7], "Si93": [5.21, 1.77, 6.05], "Si94": [1.71, 4.5, 3.22], "Si95": [7.26, 9.9, 1.81], "Si96": [1.07, 9.98, 7.97], "Si97": [3.63, 7.11, 6.8], "Si98": [0.2, 2.86, 1.2], "Si99": [5.88, 4.57, 6.0], "Si100": [3.42, 4.32, 5.73], "Si101": [7.94, 2.22, 2.23], "Si102": [5.66, 2.2, 0.15], "Si103": [3.22, 6.58, 1.46], "Si104": [8.75, 5.05, 1.27], "Si105": [8.83, 8.81, 6.04], "Si106": [4.71, 7.31, 9.63], "Si107": [1.38, 8.93, 0.37], "Si108": [10.0, 7.84, 8.69], "Si109": [8.15, 6.4, 5.68], "Si110": [8.03, 1.26, 10.16], "Si111": [4.7, 8.87, 3.36], "Nb112": [7.52, 7.58, 3.44]}}, "gap_in_hse06_ev": 4.19, "gap_in_r2scan_ev": 3.3, "levels": [{"charges": "+1/0", "above_valence_edge_in_hse06_ev": 1.59, "below_conduction_edge_in_hse06_ev": 2.6, "above_valence_edge_in_r2scan_ev": 1.1}, {"charges": "0/−1", "above_valence_edge_in_hse06_ev": 2.64, "below_conduction_edge_in_hse06_ev": 1.54, "above_valence_edge_in_r2scan_ev": 2.13}], "vertical_levels": [{"from_charge": "+1", "to_charge": "0", "above_valence_edge_in_hse06_ev": 2.21, "below_conduction_edge_in_hse06_ev": 1.98}, {"from_charge": "0", "to_charge": "+1", "above_valence_edge_in_hse06_ev": 0.97, "below_conduction_edge_in_hse06_ev": 3.22}, {"from_charge": "0", "to_charge": "−1", "above_valence_edge_in_hse06_ev": 3.36, "below_conduction_edge_in_hse06_ev": 0.82}, {"from_charge": "−1", "to_charge": "0", "above_valence_edge_in_hse06_ev": 1.97, "below_conduction_edge_in_hse06_ev": 2.22}], "u_by_charge_in_hse06_ev": {"0": 1.05}, "states_in_hse06": [{"charge": "+1", "unpaired_electrons": 0, "lowest_of_the_charges_tried_at_fermi_levels": "below 1.59 eV", "formation_energy_in_r2scan_ev": 0.07, "correction_included_in_hse06_ev": 0.38, "bonds_of_the_added_Nb": "N at 1.92, N at 1.93, N at 1.98, N at 2.10, N at 2.38, N at 2.44 Å", "unpaired_electrons_tried_in_either_method": [0], "starts": {"HSE06": 1, "r²SCAN": 6}, "largest_force_ev_per_angstrom": 0.029, "relaxed_positions_of_atoms_that_moved_over_0.15_angstrom": {"N4": [-0.06, 11.21, 4.64], "N13": [9.3, 6.65, 2.06], "N16": [9.22, 7.75, 4.7], "N38": [7.41, 8.29, 1.46], "N41": [8.56, -0.88, 2.97], "Si95": [7.15, 9.97, 1.68], "Nb112": [7.62, 7.74, 3.35]}}, {"charge": "0", "unpaired_electrons": 1, "carriers": "on or beside the defect", "lowest_of_the_charges_tried_at_fermi_levels": "above 1.59 eV and below 2.64 eV", "formation_energy_in_r2scan_ev": 1.17, "bonds_of_the_added_Nb": "N at 1.95, N at 1.98, N at 2.04, N at 2.15, N at 2.45, N at 2.47 Å", "atoms_with_most_spin": [{"atom": "Nb112", "spin": 0.75}], "unpaired_electrons_tried_in_either_method": [1], "starts": {"HSE06": 1, "r²SCAN": 7}, "largest_force_ev_per_angstrom": 0.027, "relaxed_positions_of_atoms_that_moved_over_0.15_angstrom": {"N8": [5.79, 7.86, 4.07], "N13": [9.34, 6.67, 2.05], "N16": [9.27, 7.71, 4.74], "N38": [7.42, 8.32, 1.41], "N41": [8.61, -0.83, 2.93], "N58": [7.36, 10.69, 0.11], "Si95": [7.19, 9.97, 1.66], "Nb112": [7.61, 7.83, 3.38]}}, {"charge": "−1", "unpaired_electrons": 2, "carriers": "on or beside the defect", "lowest_of_the_charges_tried_at_fermi_levels": "above 2.64 eV", "formation_energy_in_r2scan_ev": 3.31, "correction_included_in_hse06_ev": 0.03, "bonds_of_the_added_Nb": "N at 2.02, N at 2.05, N at 2.08, N at 2.15, N at 2.40, N at 2.45 Å", "atoms_with_most_spin": [{"atom": "Nb112", "spin": 1.36}], "unpaired_electrons_tried_in_either_method": [0, 2], "starts": {"HSE06": 1, "r²SCAN": 13}, "largest_force_ev_per_angstrom": 0.018, "relaxed_positions_of_atoms_that_moved_over_0.15_angstrom": {"N8": [5.82, 7.96, 4.07], "N13": [9.35, 6.65, 2.04], "N16": [9.28, 7.65, 4.77], "N38": [7.42, 8.32, 1.33], "N41": [8.62, -0.8, 2.91], "N51": [7.41, 6.03, 4.29], "N58": [7.34, 10.71, 0.14], "Si95": [7.17, 9.94, 1.68], "Nb112": [7.7, 7.82, 3.33]}}]}